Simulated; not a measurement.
{"formula": "Mn2Si", "space_group": "P6_3/mmc", "property": "electric field gradients and quadrupole couplings", "method": {"name": "r²SCAN", "program": "dft", "known_error": "In our tests on 74 crystals, none a known magnet or with a U, 83 quadrupole couplings lay typically 10% from the measured ones, but small ones can be far off, and in four salts with nearly degenerate d orbitals Fe's Mössbauer splittings were mostly 1.6 to 3 times too large."}, "notes": ["The gradients are for atoms at rest. Vzz is the tensor's principal value of largest size. A coupling is the size of eQVzz/h, for the isotope's tabulated quadrupole moment Q (Stone, IAEA, INDC(NDS)-0833, 2021). A site's number counts its element's sites in the structure's order.", "The gradients are those of the magnetic state, whose order, uneven filling of the orbitals or slight distortion can give a site a gradient or an asymmetry that the structure's symmetry forbids. Where it makes a site's atoms differ, the largest is given. An NQR line leaves out the hyperfine field of that order, which would split it.", "The remaining notes are on the crystal's structure and ground state.", "r²SCAN can give a metal moments that are too large, or that the real one lacks, and can choose the wrong order.", "r²SCAN's large moments on Mn made several metals' volumes over 5% too large in our tests."], "caution": "Some of these results are doubtful; see the notes after them.", "values": {"sites": {"Mn1": {"Vzz_1e21_V_per_m2": -1.71, "asymmetry": 0.0, "Vzz_axis": "along c (towards a neighbouring Mn)", "isotope": "55Mn", "quadrupole_coupling_size_MHz": 13.6, "highest_NQR_line_MHz": 4.08}, "Mn2": {"Vzz_1e21_V_per_m2": 5.44, "asymmetry": 0.0, "Vzz_axis": "along c (towards a neighbouring Si)", "isotope": "55Mn", "quadrupole_coupling_size_MHz": 43.4, "highest_NQR_line_MHz": 13.0}, "Si": {"Vzz_1e21_V_per_m2": 2.49, "asymmetry": 0.0}}}, "structure": {"cell": {"a": 4.122, "c": 5.15}, "sites": [["Mn", "2a", 0, 0, 0], ["Mn", "2c", "1/3", "2/3", 0.25], ["Si", "2d", "1/3", "2/3", 0.75]], "relaxed_in": "r²SCAN", "starting_structure": "a calculated one from the Alexandria database"}, "ground_state": {"method": "r²SCAN", "program": "dft", "energy_above_hull_meV_per_atom": 90, "magnetic_order": "ferromagnetic"}, "notes_on_the_results": {"notes": ["By Löwdin's projections, Mn1's d orbitals hold 5.82 electrons, and dxy + dx²−y² − (dxz + dyz)/2 − dz² is 0.00, with z along the axis of Vzz; Mn2's d orbitals hold 5.92 electrons, and dxy + dx²−y² − (dxz + dyz)/2 − dz² is +0.17, with z along the axis of Vzz. These counts move charge from anions to cations, so they compare only between sites with like neighbours, and to about 0.03 electron. A positive imbalance makes Vzz more positive, but uneven p orbitals, which aren't counted, often outweigh it.", "At Si, a coarser mesh of k-points may change the gradient by up to a quarter, or by 0.04 × 10²¹ V/m² where it is small.", "The remaining notes are on the crystal's structure and ground state.", "Another structure of this formula, one built by analogy with a form of Ni₂Si, in space group Pnma, lies 12 meV per atom below the crystal."]}, "run_times": {"this_property": ["r²SCAN single point with electric field gradients, 2 runs (6 atoms, spin-polarised): 31 s (3,328 k-points) and 44 s (6,400 k-points) on 16 vCPUs (Intel Xeon).", "r²SCAN single point (6 atoms, 1,440 k-points, spin-polarised): 64 s on 4 vCPUs (Intel Xeon).", "Together these used 24 vCPU-minutes."]}}